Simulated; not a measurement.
{"series": "MoF6* + SiCl3* → MoF5* + SiCl3F*, on the clean faces of conductors", "what_changes": "the face", "about": "These values are gathered from the members' own records, and the series may have further members that aren't given here. A pair of members is compared in the methods that have both. The methods disagree on it if two put it in opposite orders, each by more than any stated margin, and it's otherwise too close to tell if one is within that margin. Signs are counted likewise. A percentage is null where the mean size is within the margin. Agreement between methods doesn't show that they're right.", "quantities": [{"quantity": "the reaction's energy, in eV", "methods_and_checks": ["Plane-wave PAW DFT. rev-vdW-DF2 made the structures and vibrations, from starts that learned potentials proposed, and r²SCAN+rVV10, optB88-vdW and RPBE are single points on those structures. optB88-vdW is close kin to rev-vdW-DF2, so their agreement shows little, and RPBE has no dispersion, so it binds large fragments too weakly. A star marks what is adsorbed. Each fragment is alone in its cell on a clean face, where a film that grows is crowded and rough. Energies are electronic, with no zero-point energy unless they say so. Against 9 binding energies of H, O and small molecules on Ru, Rh and Ir, derived from measurements, the mean absolute error was 0.33 eV (29% of the mean size) in rev-vdW-DF2, 0.49 (43%) in r²SCAN+rVV10, 0.33 (29%) in optB88-vdW and 0.29 (25%) in RPBE. In rev-vdW-DF2, all of them were too strong. RPBE's error is mostly that of NH₃ and two alkanes, which it binds too weakly or not at all. In rev-vdW-DF2, 7 differences between them of over 0.2 eV (0.61 on average) were 25% off, and 100% had the right sign. So rev-vdW-DF2 missed our pass mark (0.2 eV and 25%, with differences under 50% off and 85% right in sign). Trends between faces are barely tested. No measured case had a halogen, a precursor or a large ligand, or was on Mo or a compound. In all 26 whole reactions that were checked against tabulated enthalpies (of metal halides, carbonyls and RuO₄), all four methods put the way from the gaseous precursor to the film too far uphill, by a mean 1.6 to 1.9 eV a molecule (47% to 57% of the mean size). Their spread doesn't show this error, and how it's shared among the steps is unknown."], "members": [{"member": "Mo₃Si(110)", "note": "MoF6* is taken as it lands from the gas, with no full bond from its Mo to the slab. A form with one may be much lower, and may be the one in which it lands on another face. SiCl3F* is taken as it lands from the gas, with no full bond from its Si to the slab. A form with one may be much lower, and may be the one in which it lands on another face.", "rev-vdW-DF2": -0.42, "r²SCAN+rVV10": -0.41, "optB88-vdW": -0.3, "RPBE": -0.13}, {"member": "Mo₅Si₃(110)", "note": "MoF6* is taken as it lands from the gas, with no full bond from its Mo to the slab. A form with one may be much lower, and may be the one in which it lands on another face. SiCl3F* is taken as it lands from the gas, with no full bond from its Si to the slab. A form with one may be much lower, and may be the one in which it lands on another face.", "rev-vdW-DF2": -0.71, "r²SCAN+rVV10": -0.57, "optB88-vdW": -0.73, "RPBE": -0.67}, {"member": "hexagonal MoSi₂(10-11)", "note": "MoF6* is taken as it lands from the gas, with no full bond from its Mo to the slab. A form with one may be much lower, and may be the one in which it lands on another face. SiCl3F* is taken as it lands from the gas, with no full bond from its Si to the slab. A form with one may be much lower, and may be the one in which it lands on another face. MoF6* moves an atom of the slab by 1.3 Å, so it doesn't simply lie on the face as that was cut. MoF5* moves an atom of the slab by 1.09 Å, so it doesn't simply lie on the face as that was cut.", "rev-vdW-DF2": -0.67, "r²SCAN+rVV10": -0.73, "optB88-vdW": -0.56, "RPBE": -0.53}, {"member": "tetragonal MoSi₂(110)", "note": "MoF6* is taken as it lands from the gas, with no full bond from its Mo to the slab. A form with one may be much lower, and may be the one in which it lands on another face.", "rev-vdW-DF2": -2.19, "r²SCAN+rVV10": -2.01, "optB88-vdW": -2.07, "RPBE": -1.56}, {"member": "tetragonal MoSi₂(112)", "note": "MoF6* is taken as it lands from the gas, with no full bond from its Mo to the slab. A form with one may be much lower, and may be the one in which it lands on another face. SiCl3F* is taken as it lands from the gas, with no full bond from its Si to the slab. A form with one may be much lower, and may be the one in which it lands on another face.", "rev-vdW-DF2": 0.02, "r²SCAN+rVV10": -0.15, "optB88-vdW": 0.07, "RPBE": 0.28}], "agreement": {"margin": 0.05, "all methods but RPBE": {"on_each_member's_sign": {"agree": 4, "disagree": 1}, "on_each_pair's_order": {"agree": 9, "disagree": 1}}, "all methods": {"on_each_member's_sign": {"agree": 4, "disagree": 1}, "on_each_pair's_order": {"agree": 9, "disagree": 1}}, "r²SCAN+rVV10 against rev-vdW-DF2": {"on_each_member's_sign": {"agree": 4, "disagree": 0, "too_close_to_tell": 1}, "on_each_pair's_order": {"agree": 9, "disagree": 0, "too_close_to_tell": 1}, "mean_difference": 0.02, "mean_absolute_difference_as_percent_of_the_mean_size": 14.0, "mean_absolute_difference_in_changes_between_members_as_percent_of_their_mean_size": 19.1}, "optB88-vdW against rev-vdW-DF2": {"on_each_member's_sign": {"agree": 4, "disagree": 0, "too_close_to_tell": 1}, "on_each_pair's_order": {"agree": 9, "disagree": 0, "too_close_to_tell": 1}, "mean_difference": 0.076, "mean_absolute_difference_as_percent_of_the_mean_size": 10.5, "mean_absolute_difference_in_changes_between_members_as_percent_of_their_mean_size": 7.4}, "RPBE against rev-vdW-DF2": {"on_each_member's_sign": {"agree": 4, "disagree": 0, "too_close_to_tell": 1}, "on_each_pair's_order": {"agree": 9, "disagree": 0, "too_close_to_tell": 1}, "mean_difference": 0.272, "mean_absolute_difference_as_percent_of_the_mean_size": 33.9, "mean_absolute_difference_in_changes_between_members_as_percent_of_their_mean_size": 28.2}}}, {"quantity": "the barrier, as the rise from the reactants to the highest of them, the top and the products, in eV", "methods_and_checks": ["Plane-wave PAW DFT. rev-vdW-DF2 made the structures and vibrations, from starts that learned potentials proposed, and r²SCAN+rVV10, optB88-vdW and RPBE are single points on those structures. optB88-vdW is close kin to rev-vdW-DF2, so their agreement shows little, and RPBE has no dispersion, so it binds large fragments too weakly. A star marks what is adsorbed. Each fragment is alone in its cell on a clean face, where a film that grows is crowded and rough. Energies are electronic, with no zero-point energy unless they say so. Against 15 barriers of small molecules on Ru, Rh, Ir and NiAl, derived from measurements (three are those of functionals that match molecular beams, one of them RPBE), the mean absolute error was 0.41 eV (46% of the mean size) in rev-vdW-DF2, 0.50 (55%) in r²SCAN+rVV10, 0.35 (39%) in optB88-vdW and 0.16 (18%) in RPBE. On average rev-vdW-DF2 put the 7 from the gas 0.56 eV (77%) too low, the 5 splittings on the surface 0.29 eV (31%) too low and the 3 recombinations 0.28 eV (22%) too high. In rev-vdW-DF2, 29 differences between them of over 0.2 eV (0.87 on average) were 58% off, and 86% had the right sign. So rev-vdW-DF2 missed our pass mark (0.2 eV and 25%, with differences under 50% off and 85% right in sign). RPBE met it. Trends between faces are barely tested. No measured case had a halogen, a precursor or a large ligand, or was on Mo or a silicide. In all 26 whole reactions that were checked against tabulated enthalpies (of metal halides, carbonyls and RuO₄), all four methods put the way from the gaseous precursor to the film too far uphill, by a mean 1.6 to 1.9 eV a molecule (47% to 57% of the mean size). Their spread doesn't show this error, and how it's shared among the steps is unknown."], "members": [{"member": "Mo₃Si(110)", "note": "MoF6* is taken as it lands from the gas, with no full bond from its Mo to the slab. A form with one may be much lower, and may be the one in which it lands on another face. SiCl3F* is taken as it lands from the gas, with no full bond from its Si to the slab. A form with one may be much lower, and may be the one in which it lands on another face. ", "rev-vdW-DF2": 0.96, "r²SCAN+rVV10": 0.98, "optB88-vdW": 1.04, "RPBE": 1.74}, {"member": "Mo₅Si₃(110)", "note": "Further bonds part past its top. MoF6* is taken as it lands from the gas, with no full bond from its Mo to the slab. A form with one may be much lower, and may be the one in which it lands on another face. SiCl3F* is taken as it lands from the gas, with no full bond from its Si to the slab. A form with one may be much lower, and may be the one in which it lands on another face.", "rev-vdW-DF2": 1.6, "r²SCAN+rVV10": 1.8, "optB88-vdW": 1.53, "RPBE": 1.29}, {"member": "hexagonal MoSi₂(10-11)", "note": "On the lowest proposed path DFT couldn't converge this step's saddle, so the barrier is only an estimate, which may be too high or too low. Further bonds part past its top. MoF6* is taken as it lands from the gas, with no full bond from its Mo to the slab. A form with one may be much lower, and may be the one in which it lands on another face. SiCl3F* is taken as it lands from the gas, with no full bond from its Si to the slab. A form with one may be much lower, and may be the one in which it lands on another face. MoF6* moves an atom of the slab by 1.3 Å, so it doesn't simply lie on the face as that was cut. MoF5* moves an atom of the slab by 1.09 Å, so it doesn't simply lie on the face as that was cut.", "rev-vdW-DF2": 1.0, "r²SCAN+rVV10": 1.13, "optB88-vdW": 1.05, "RPBE": 1.17}, {"member": "tetragonal MoSi₂(110)", "note": "The reactants are still whole on both sides of this saddle, so it only changes how they're bound. MoF6* is taken as it lands from the gas, with no full bond from its Mo to the slab. A form with one may be much lower, and may be the one in which it lands on another face.", "rev-vdW-DF2": 0.58, "r²SCAN+rVV10": 0.61, "optB88-vdW": 0.52, "RPBE": 0.73}, {"member": "tetragonal MoSi₂(112)", "note": "On the lowest proposed path DFT couldn't converge this step's saddle, so the barrier is only an estimate, which may be too high or too low. Further bonds part past its top. MoF6* is taken as it lands from the gas, with no full bond from its Mo to the slab. A form with one may be much lower, and may be the one in which it lands on another face. SiCl3F* is taken as it lands from the gas, with no full bond from its Si to the slab. A form with one may be much lower, and may be the one in which it lands on another face. ", "rev-vdW-DF2": 0.53, "r²SCAN+rVV10": 0.53, "optB88-vdW": 0.64, "RPBE": 1.29}], "agreement": {"margin": 0.05, "all methods but RPBE": {"on_each_member's_sign": {"agree": 5, "disagree": 0}, "on_each_pair's_order": {"agree": 8, "disagree": 1, "too_close_to_tell": 1}}, "all methods": {"on_each_member's_sign": {"agree": 5, "disagree": 0}, "on_each_pair's_order": {"agree": 5, "disagree": 4, "too_close_to_tell": 1}}, "r²SCAN+rVV10 against rev-vdW-DF2": {"on_each_member's_sign": {"agree": 5, "disagree": 0}, "on_each_pair's_order": {"agree": 8, "disagree": 0, "too_close_to_tell": 2}, "mean_difference": 0.076, "mean_absolute_difference_as_percent_of_the_mean_size": 8.1, "mean_absolute_difference_in_changes_between_members_as_percent_of_their_mean_size": 19.9}, "optB88-vdW against rev-vdW-DF2": {"on_each_member's_sign": {"agree": 5, "disagree": 0}, "on_each_pair's_order": {"agree": 8, "disagree": 0, "too_close_to_tell": 2}, "mean_difference": 0.022, "mean_absolute_difference_as_percent_of_the_mean_size": 7.9, "mean_absolute_difference_in_changes_between_members_as_percent_of_their_mean_size": 19.5}, "RPBE against rev-vdW-DF2": {"on_each_member's_sign": {"agree": 5, "disagree": 0}, "on_each_pair's_order": {"agree": 5, "disagree": 2, "too_close_to_tell": 3}, "mean_difference": 0.31, "mean_absolute_difference_as_percent_of_the_mean_size": 46.5, "mean_absolute_difference_in_changes_between_members_as_percent_of_their_mean_size": 109.0}}}]}